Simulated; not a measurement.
{"formula": "Tl2Cu3(AsF6)F6", "space_group": "R-3m", "property": "electric field gradients and quadrupole couplings", "method": {"name": "r²SCAN+U+rVV10 (U = 3 eV on Cu)", "program": "dft", "known_error": "In our tests on 74 crystals, none a known magnet or with a U, 83 quadrupole couplings lay typically 10% from the measured ones, but small ones can be far off, and in four salts with nearly degenerate d orbitals Fe's Mössbauer splittings were mostly 1.6 to 3 times too large."}, "notes": ["The gradients are for atoms at rest. Vzz is the tensor's principal value of largest size. A coupling is the size of eQVzz/h, for the isotope's tabulated quadrupole moment Q (Stone, IAEA, INDC(NDS)-0833, 2021). A site's number counts its element's sites in the structure's order.", "Spin–orbit coupling is left out, which can move the gradients at and beside Tl. In our tests it moved some heavy elements' by next to nothing, and Bi's in Bi₂Se₃ by over half.", "We haven't compared a gradient at Tl with measurement, so the known error doesn't cover it.", "The gradients are those of the magnetic state, whose order, uneven filling of the orbitals or slight distortion can give a site a gradient or an asymmetry that the structure's symmetry forbids. Where it makes a site's atoms differ, the largest is given. An NQR line leaves out the hyperfine field of that order, which would split it.", "The remaining notes are on the crystal's structure and ground state.", "r²SCAN+U+rVV10 can choose the wrong magnetic order, or give one to a crystal that really has none."], "caution": "Some of these results are doubtful; see the notes after them.", "values": {"sites": {"Tl": {"Vzz_1e21_V_per_m2": 1.98, "asymmetry": 0.0}, "Cu": {"Vzz_1e21_V_per_m2": -6.63, "asymmetry": 0.19, "Vzz_axis": "at 88° to its shortest bond (to F)", "isotope": "63Cu", "quadrupole_coupling_size_MHz": 35.3, "highest_NQR_line_MHz": 17.7}, "As": {"Vzz_1e21_V_per_m2": 0.05, "asymmetry": 0.0, "isotope": "75As", "quadrupole_coupling_size_MHz": 0.36, "highest_NQR_line_MHz": 0.18}, "F1": {"Vzz_1e21_V_per_m2": 19.0, "asymmetry": 0.05}, "F2": {"Vzz_1e21_V_per_m2": -8.39, "asymmetry": 0.92}}}, "structure": {"cell": {"a": 6.865, "c": 20.522}, "sites": [["Tl", "6c", 0, 0, 0.4068], ["Cu", "9d", 0.5, 0, 0.5], ["As", "3a", 0, 0, 0], ["F", "18h", 0.1199, 0.8801, 0.9513], ["F", "18h", 0.1378, 0.8622, 0.1975]], "relaxed_in": "r²SCAN+U+rVV10 (U = 3 eV on Cu)", "starting_structure": "a calculated one from the Alexandria database"}, "ground_state": {"method": "r²SCAN+U+rVV10", "program": "dft", "energy_above_hull_meV_per_atom": 84, "magnetic_order": "ferromagnetic", "kind_of_order_is_decided_in_this_method": false}, "notes_on_the_results": {"notes": ["By Löwdin's projections, Cu's d orbitals hold 9.41 electrons, and dxy + dx²−y² − (dxz + dyz)/2 − dz² is −0.50, with z along the axis of Vzz. These counts move charge from anions to cations, so they compare only between sites with like neighbours, and to about 0.03 electron. A positive imbalance makes Vzz more positive, but uneven p orbitals, which aren't counted, often outweigh it.", "At Tl, As, F1 and F2, a coarser mesh of k-points may change the gradient by up to a quarter, or by 0.04 × 10²¹ V/m² where it is small.", "Where the asymmetry is near 1, Vzz's sign and axis say little.", "The remaining notes are on the crystal's structure and ground state.", "The magnetic order is undecided, since the lowest states are too close to rank with confidence.", "The electrons with a U may settle in several states, and this is the lowest that a search found in this cell.", "The ground state's Fermi level lies less than 0.1 eV above a gap of about 1.9 eV, with 1 electron between them for every 18 atoms, and about 0.8 eV below a gap of about 0.5 eV, with 2 holes between them for every 18 atoms.", "The crystal comes out as a metal with its U, which suits insulators: a U favours moments, and an order of charges or orbitals that would open a gap can be missed."]}, "run_times": {"this_property": ["r²SCAN+U+rVV10 single point with electric field gradients, 2 runs (18 atoms, spin-polarised): 53 s (7×7×7 k-mesh) and 1.7 min (700 k-points) on 16 vCPUs (Intel Xeon).", "r²SCAN+U+rVV10 single point (18 atoms, 400 k-points, spin-polarised): 64 s on 16 vCPUs (Intel Xeon).", "Together these used 58 vCPU-minutes."]}}